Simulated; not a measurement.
{"formula": "NbCoNiGa", "space_group": "F-43m", "property": "relaxed structure and formation energy", "method": {"name": "r²SCAN", "program": "dft", "known_error": "On magnetic metals in our tests, it missed measured formation enthalpies by 0.08 eV per atom and volumes by 2% on average. Its competing phases and elements may have used any of our builds. Put on one zero, their energies agreed within 0.13 meV per atom in nine of ten, but about one magnetic run in fifty ended in another state."}, "notes": ["The hull is built from a list of measured and predicted phases of these elements, in the same method. Most of those were relaxed by a learned potential and then loosely by DFT, which in a few left the potential's cell as it was.", "In our tests the cohesive energies of 22 transition metals missed by 0.4 eV per atom on average, and a compound carries its elements' errors in proportion.", "The states at the Fermi level are averaged over about 0.1 eV.", "Our list of phases has no other structure of this formula, so none was compared.", "r²SCAN puts the magnetic metals Cr, Fe and Co too low in energy beside many of their compounds, so one that has been made can seem unstable, most of all where that element is among its competing phases. In our tests, the formation energies of CoSb, Co₂P, Zr₂Co, HfCo₂, FeGe, FeSi and Cr₃Si lay about 0.1 to 0.2 eV per atom above measured ones, but those of Pt's alloys with Cr or Fe (CrPt₃, FePt, FePt₃ and Fe₃Pt) lay about as far below.", "r²SCAN can give a metal moments that are too large, or that the real one lacks, and can choose the wrong order."], "caution": "Some of these results are doubtful; see the notes after them.", "structure": {"cell": {"a": 5.949}, "sites": [["Nb", "4a", 0, 0, 0], ["Co", "4c", 0.25, 0.25, 0.25], ["Ni", "4d", 0.75, 0.75, 0.75], ["Ga", "4b", 0.5, 0.5, 0.5]], "relaxed_in": "r²SCAN", "before_relaxation": {"source": "a calculated one from the Alexandria database", "space_group": "I-4m2", "cell": {"a": 4.002, "c": 6.687}, "sites": [["Nb", "2a", 0, 0, 0], ["Co", "2c", 0, 0.5, 0.25], ["Ni", "2d", 0, 0.5, 0.75], ["Ga", "2b", 0, 0, 0.5]]}}, "values": {"formation_energy_eV_per_atom": -0.309, "energy_above_hull_meV_per_atom": 63, "cohesive_energy_eV_per_atom": 4.97, "band_gap_eV": 0.0, "states_at_fermi_level_per_eV_per_atom": 0.52, "unenhanced_sommerfeld_coefficient_mJ_per_K2_per_mol_of_atoms": 1.22, "density_g_per_cm3": 8.84, "volume_Å3_per_atom": 13.16, "magnetic_order": "antiferromagnetic", "kind_of_order_is_decided_in_this_method": true, "net_moment_μB_per_formula_unit": 0.0, "dimensions_of_bonding": 3, "is_polar": false, "nearest_neighbours_Å": {"Co–Ga": 2.58, "Nb–Co": 2.58, "Nb–Ni": 2.58}, "neighbours": {"Nb": "4 Co at 2.58 Å, 4 Ni at 2.58 Å and 6 Ga at 2.97 Å", "Co": "4 Ga at 2.58 Å, 4 Nb at 2.58 Å and 6 Ni at 2.97 Å", "Ni": "4 Nb at 2.58 Å, 4 Ga at 2.58 Å and 6 Co at 2.97 Å", "Ga": "4 Co at 2.58 Å, 4 Ni at 2.58 Å and 6 Nb at 2.97 Å"}, "lowest_mixture_of_other_formulas": [{"formula": "Co2NbGa", "space_group": "Fm-3m", "share_of_atoms": 0.5, "formation_energy_eV_per_atom": -0.344, "structure_is_from": "the Materials Project"}, {"formula": "Ni2NbGa", "space_group": "P6_3/mmc", "share_of_atoms": 0.5, "formation_energy_eV_per_atom": -0.4, "structure_is_from": "Alexandria"}], "energy_above_that_mixture_meV_per_atom": 63}, "notes_on_the_results": {"notes": ["DFT reaches this structure both by itself and after a learned potential has taken the relaxation's first steps. No distortion of lower symmetry was looked for, except any that an order of spins or orbitals brings, so the crystal may be unstable against one.", "The crystal's relaxation began in space group I-4m2 with 4 atoms in the primitive cell, and ended within 0.03 Å of the higher symmetry of space group F-43m.", "The formation energy is relative to bcc Nb, ferromagnetic fcc Co (lower in r²SCAN than its usual form), ferromagnetic fcc Ni and α-Ga.", "In its magnetic order, a distortion strains the crystal by up to 0.5% and shifts atoms by up to 0.03 Å, which is averaged out in the structure that is given."]}, "run_times": {"relaxation_and_ground_state": ["The learned potential PET-OMat, first guess at the structure, which DFT may not use (4 atoms): 14 s on 4 vCPUs (AMD EPYC).", "r²SCAN single point, 22 runs: from 7 s (4 atoms, 200 k-points, spin-polarised) to 40 s (16 atoms, 200 k-points, spin-polarised, light settings) on 4 vCPUs (AMD EPYC), summing to 6.4 min.", "r²SCAN single point, 6 runs (spin-polarised): from 13 s (8 atoms, 500 k-points, light settings) to 57 s (16 atoms, 1,152 k-points) on 16 vCPUs (AMD EPYC), summing to 3.0 min.", "r²SCAN relaxation, 2 runs (4 atoms, spin-polarised): 15 s (256 k-points, 5 steps) and 28 s (9×9×9 k-mesh, 7 steps) on 4 vCPUs (AMD EPYC).", "r²SCAN relaxation, 9 runs (spin-polarised): from 15 s (8 atoms, 384 k-points, 5 steps) to 47 s (8 atoms, 864 k-points, 5 steps) on 16 vCPUs (AMD EPYC), summing to 4.0 min.", "r²SCAN single point with band energies (8 atoms, 864 k-points, bands at 213 k-points, spin-polarised): 28 s on 16 vCPUs (AMD EPYC).", "Together these used 2.5 vCPU-hours."]}}